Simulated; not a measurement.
{"formula": "Ba4InNbO8", "space_group": "Cmmm", "property": "Seebeck coefficient against doping and temperature", "of": {"carriers": "electrons"}, "method": {"name": "Boltzmann equation at a constant relaxation time, on r²SCAN's bands with spin–orbit coupling", "program": "The DFT code and BoltzTraP2 26.3.1", "known_error": "In our only tests with gaps over 1 eV in r²SCAN, on three oxides and TiCoSb, whose gaps reach 2.2 eV, it fell short of all 14 measured coefficients, typically by a third."}, "notes": ["BoltzTraP2 interpolated the bands from 123 k-points that symmetry leaves distinct, and misses further points near the edges by about 2 meV.", "Each mass is that of one parabolic band with as many electrons and the same conductivity or Seebeck coefficient.", "The values without an axis are for grains of all orientations side by side.", "While one sign of carrier conducts, the coefficient depends on how the relaxation time changes with energy, and not on its length. The second set of values has scattering in proportion to the density of states, which in doped crystals missed measurements by more, nearly always falling short, and sometimes had the wrong sign.", "Doping only moves the Fermi level in the static crystal's bands, which is crude at 10²¹ per cm³. Phonon drag and polarons are left out, and whether the crystal can be so doped or so heated isn't calculated.", "The remaining notes are on the crystal's structure and ground state.", "In a wide-gap oxide of Ti, V, Nb, Ta, Mo or W, the gap in r²SCAN is typically 0 to 15% below the measured edge of absorption, by our tests."], "caution": "Some of these results are doubtful; see the notes after them.", "structure": {"cell": {"a": 5.885, "b": 13.357, "c": 5.899}, "sites": [["Ba", "4i", 0, 0.3535, 0], ["Ba", "4j", 0, 0.1455, 0.5], ["In", "2a", 0, 0, 0], ["Nb", "2c", 0.5, 0, 0.5], ["O", "4i", 0, 0.161, 0], ["O", "4j", 0, 0.3482, 0.5], ["O", "8o", 0.261, 0, 0.2637]], "relaxed_in": "r²SCAN", "starting_structure": "a guess, made by putting other elements into another crystal's structure, and relaxing or resizing it with learned potentials"}, "values": {"net_doping_per_cm3": [1e+18, 1e+19, 1e+20, 1e+21], "seebeck_coefficient_microvolt_per_K": {"300 K": [-538, -342, -161, -70], "600 K": [-656, -458, -268, -122], "900 K": [-731, -533, -338, -164]}, "seebeck_coefficient_with_scattering_by_density_of_states_microvolt_per_K": {"300 K": [-479, -284, -107, 27], "600 K": [-572, -374, -182, -18], "900 K": [-638, -440, -245, -67]}, "seebeck_coefficient_by_axis_microvolt_per_K": {"a": {"300 K": [-532, -336, -155, -79], "600 K": [-656, -459, -270, -131], "900 K": [-737, -539, -345, -174]}, "b": {"300 K": [-541, -344, -164, -70], "600 K": [-657, -459, -269, -117], "900 K": [-726, -528, -332, -154]}, "c": {"300 K": [-540, -344, -162, -55], "600 K": [-653, -456, -265, -125], "900 K": [-739, -541, -347, -180]}}, "conductivity_over_relaxation_time_1e18_per_ohm_m_s": {"300 K": [0.021, 0.21, 2.0, 14], "600 K": [0.016, 0.16, 1.5, 11], "900 K": [0.011, 0.11, 1.1, 8.6]}, "conductivity_over_relaxation_time_by_axis_1e18_per_ohm_m_s": {"a": {"300 K": [0.018, 0.18, 1.7, 11], "600 K": [0.014, 0.14, 1.3, 9.5], "900 K": [0.0096, 0.096, 0.94, 7.6]}, "b": {"300 K": [0.033, 0.33, 3.2, 23], "600 K": [0.026, 0.26, 2.5, 18], "900 K": [0.018, 0.18, 1.7, 14]}, "c": {"300 K": [0.011, 0.11, 1.1, 6.5], "600 K": [0.0083, 0.083, 0.79, 5.5], "900 K": [0.0058, 0.058, 0.56, 4.5]}}, "fermi_level_above_the_conduction_band_bottom_eV": {"300 K": [-0.1, -0.04, 0.04, 0.18], "600 K": [-0.26, -0.14, -0.02, 0.15], "900 K": [-0.47, -0.29, -0.11, 0.09]}, "conductivity_mass_in_electron_masses": {"300 K": [1.3, 1.4, 1.4, 2.1], "600 K": [1.8, 1.8, 1.8, 2.5], "900 K": [2.5, 2.5, 2.6, 3.3]}, "seebeck_mass_in_electron_masses": {"300 K": [1.4, 1.4, 1.5, 2.4], "600 K": [1.8, 1.8, 1.8, 2.3], "900 K": [2.1, 2.1, 2.1, 2.3]}, "highest_power_factor_over_relaxation_time_1e10_W_per_m_K2_s": {"300 K": 6.7, "600 K": 17, "900 K": 23}, "doping_at_that_power_factor_per_cm3": {"300 K": 1e+21, "600 K": 8e+20, "900 K": 1e+21}, "seebeck_coefficient_at_that_power_factor_microvolt_per_K": {"300 K": -70, "600 K": -136, "900 K": -167}, "with_a_coefficient_of_at_least_100_microvolt_per_K": {"highest_power_factor_over_relaxation_time_1e10_W_per_m_K2_s": {"300 K": 5.5}, "doping_at_that_power_factor_per_cm3": {"300 K": 3e+20}, "seebeck_coefficient_at_that_power_factor_microvolt_per_K": {"300 K": -101}}, "gap_of_these_bands_eV": 3.62}, "ground_state": {"method": "r²SCAN", "program": "dft", "energy_above_hull_meV_per_atom": 0, "magnetic_order": "none"}, "notes_on_the_results": {"notes": ["The bands have a gap of 3.62 eV, against a gap of 3.62 eV without spin–orbit coupling.", "Within 0.3 eV of their bottom, the conduction bands have minima at the zone-boundary point k = (0, 0, 0.5) (one valley), at a point near k = (0.33, 0, 0) (2 valleys, 0.17 eV higher), at Γ (one valley, 0.18 eV higher), at a point near k = (0.19, 0, 0) (2 valleys, 0.29 eV higher) and further off at other points. Here k is in the reciprocal axes of the conventional cell. Valleys with a barrier of under 15 meV between them count as one.", "The highest power factor is sought among the dopings of 10¹⁷ to 10²¹ per cm³ that give the coefficient the carriers' own sign, and leave the Fermi level within 0.5 eV of the gap. At 300 K it is still rising at one of those limits. At 300 K its coefficient is under 100 μV/K in size, so the carriers' own conduction of heat would leave a poor thermoelectric."]}, "run_times": {"this_property": ["r²SCAN+SOC single point with band energies, 2 runs (14 atoms, 36 k-points): 15 s (bands at 42 k-points) and 33 s (bands at 121 k-points) on 16 vCPUs (AMD EPYC).", "BoltzTraP2, band interpolation and Boltzmann transport (14 atoms, 16 bands, 123 irreducible k-points): 6 s on 4 vCPUs (AMD EPYC).", "BoltzTraP2, band interpolation and search for valleys (14 atoms, 16 bands, 123 irreducible k-points): 3 s on 4 vCPUs (AMD EPYC).", "Together these used 13 vCPU-minutes."]}}